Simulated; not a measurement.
{"formula": "La3MoC3", "space_group": "Cmcm", "property": "optical response and colour of a metal", "method": {"name": "r²SCAN", "program": "dft", "known_error": "In our tests on 21 metals, its reflectance near 633 nm missed the measured one by 4 percentage points in the median, but by 19 to 28 in copper, TiN and AuAl₂, and in an earlier test by 38 in VN."}, "notes": ["The spectrum is that of independent particles, without local fields or spin–orbit coupling. The free electrons' damping isn't calculated, but taken as 0.1 eV. The transitions between bands are smeared by 0.1 eV, and their lifetimes, which would smooth peaks and dips, are left out.", "A reflectance is a flat surface's at normal incidence, and the colour is that of its mirror reflection in daylight. They and ε are means over polarisations. The film is free-standing and has that mean ε, and the sunlight is AM1.5G. The sphere is far smaller than the wavelength, and a value for a range is a mean over photon energy.", "r²SCAN misplaces the f levels of La, so the transitions from or to them are unreliable.", "The lowest plasmon is taken as the first energy at which ε₁ rises through zero with an ε₂ under 2, or under 5 if that zero is sharp. The strongest peak of energy loss can lie far higher. Over 8 eV ε₁ often grazes zero, so the plasmon can be many eV wide, and another zero could have counted. Its energy hasn't been tested against measurement."], "values": {"unscreened_plasma_energy_of_free_electrons_eV": 2.24, "least_unscreened_plasma_energy_over_polarisations_eV": 1.28, "polarisation_of_plasmon_and_onset": "along c", "lowest_plasmon_eV": 11.82, "interband_onset_eV": null, "reflectance_percent": {"450 nm": 42, "550 nm": 44, "633 nm": 42, "650 nm": 42}, "permittivity_at_633_nm": {"ε1": 9.2, "ε2": 14}, "interband_ε2": {"0.5 eV": 14, "0.75 eV": 13, "1 eV": 12, "1.25 eV": 15, "1.5 eV": 12, "2 eV": 14, "3 eV": 11, "5 eV": 6.8}, "colour_CIELAB": {"L*": 72, "a*": -1, "b*": 2, "C*": 3}, "sunlight_absorbed_by_an_opaque_piece_percent": 57, "daylight_through_a_10_nm_film_percent": 31, "width_of_hyperbolic_range_eV": 0.28, "absorption_of_a_small_sphere_in_water_um2_per_um3": {"400 to 700 nm": 14, "700 to 1350 nm": 5.4}, "mean_interband_ε2_from_800_to_2500_nm": 13}, "structure": {"cell": {"a": 9.071, "b": 11.039, "c": 5.616}, "sites": [["La", "4c", 0, 0.1134, 0.25], ["La", "8g", 0.2046, 0.3828, 0.25], ["Mo", "4c", 0, 0.696, 0.25], ["C", "4c", 0, 0.8753, 0.25], ["C", "8g", 0.1951, 0.6205, 0.25]], "relaxed_in": "r²SCAN", "starting_structure": "a guess, made by putting other elements into a structure that a learned potential had relaxed, and scaling its cell"}, "ground_state": {"method": "r²SCAN", "program": "dft", "energy_above_hull_meV_per_atom": 24, "magnetic_order": "none"}, "notes_on_the_results": {"notes": ["The free electrons' plasma energy is 2.24 eV (1.3 along a, 1.3 along b and 3.4 along c). The plasmon is given for light polarised along c, where the crystal conducts best. That polarisation's ε₁ first rises through zero at 0.87 eV, but with an ε₂ of 7.7 that is too damped to count as a plasmon. The lowest zero that is sharp, or has little loss, is the plasmon at 11.82 eV.", "Up to 8 eV, the mean ε₂ of the transitions between bands has local peaks of 15 at 1.2 eV and 15 at 2.1 eV. For light polarised along c, the ε₂ of the transitions between bands is already over 1 at 0.3 eV, the lowest energy that is looked at, so no onset is given. A clear window, in which it stays under 1 just above the plasmon, is looked for only where the plasmon lies under 5 eV.", "At 633 nm, depending on the polarisation, it reflects 47% along a, 40% along b and 40% along c, a contrast of 7 points.", "The absorption of a small sphere of it in water has no strong, clear peak between 0.5 and 5 eV, but rises to 54 μm² per μm³ by 5 eV. The sphere's plasmon needs ε₁ near −3.5 and a small ε₂.", "From 0.34 eV to 0.62 eV the crystal is hyperbolic: ε₁ is negative for one polarisation and positive for another, and in both larger in size than ε₂. The loss matters least at 0.44 eV, where ε is 24 + 20i along a, 14 + 17i along b and −40 + 22i along c. Its lower end is set by the positive ε₁, and just beyond it ε is 20 + 21i along a. Its upper end is set by the positive ε₁, and just beyond it ε is 22 + 22i along a."]}, "run_times": {"this_property": ["r²SCAN single point with independent-particle optics (14 atoms, 200 k-points, 100-point k-mesh for the optics, 224 bands, k·p interpolation between the k-points): 3.4 min on 4 vCPUs (AMD EPYC)."]}}